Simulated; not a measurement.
{"formula": "WMoSe4", "space_group": "Cmm2", "property": "piezoelectric response", "method": {"name": "r²SCAN+rVV10, from the Berry phases and stresses of strained cells, the Born charges and the vibrations at Γ, at 0 K, with the response to a field in r²SCAN", "program": "dft", "known_error": "In our tests of r²SCAN on three crystals like wurtzite, d₃₃ was 2 to 20% from the measured one, and a soft crystal's coefficients, or those whose electrons' and atoms' parts largely cancel, can be much further off."}, "notes": ["The coefficients are the independent ones of one domain, in Voigt's notation, with x along a and y in the plane of a and b. e is for a held strain, and d for a free crystal.", "The values leave out spin–orbit coupling."], "caution": "Some of these results are doubtful; see the notes after them.", "structure": {"cell": {"a": 3.311, "b": 13.329, "c": 5.713}, "sites": [["W", "2a", 0, 0, 0], ["Mo", "2b", 0, 0.5, 0.4978], ["Se", "4e", 0, 0.1247, 0.3323], ["Se", "4e", 0, 0.3756, 0.8327]], "relaxed_in": "r²SCAN+rVV10", "starting_structure": "a calculated one from the Open Quantum Materials Database"}, "values": {"largest_longitudinal_e_C_per_m2": null, "largest_longitudinal_d_pC_per_N": null, "largest_shear_d_pC_per_N": null, "size_of_hydrostatic_d_pC_per_N": null, "largest_longitudinal_g_mV_m_per_N": null, "largest_thickness_coupling_k2_percent": null, "largest_shear_thickness_coupling_k2_percent": null, "largest_clamped_film_e31f_C_per_m2": null, "largest_harvesting_figure_GPa": null, "e_C_per_m2": null, "d_pC_per_N": null}, "ground_state": {"method": "r²SCAN+rVV10", "program": "dft", "energy_above_hull_meV_per_atom": 6, "magnetic_order": "none"}, "notes_on_the_results": {"notes": ["No reliable coefficients were found. With the atoms free, the lowest eigenvalue of the elastic constants, which counts a shear's constant twice, is −15.4 GPa, and still −11.6 GPa with the vibrations and strains stiffened by their likely error, so in this method the structure is mechanically unstable. The lowest eigenvalue belongs to the strain ε₄, with x along a and y in the plane of a and b. What the strained cells gave in r²SCAN+rVV10 follows. Those numbers are for a cell that is held in this shape, and don't count as results. Elastic constants, with the atoms free and no field: C₁₁ = 190, C₁₂ = 17.0, C₁₃ = 43.8, C₂₂ = 42.0, C₂₃ = 6.9, C₃₃ = 190, C₄₄ = −7.7, C₅₅ = 74.0 and C₆₆ = 23.2 GPa. Piezoelectric stress coefficients, with x along a and y in the plane of a and b: e₁₅ = 0.43, e₂₄ = −0.04, e₃₁ = 0.45, e₃₂ = 0.03 and e₃₃ = −0.43 C/m².", "The remaining notes are on the crystal's structure and ground state.", "Another structure of this formula, one from the Materials Project in space group P-6m2, lies 5 meV per atom below the crystal.", "At its size, the gap in r²SCAN+rVV10 is typically 20 to 40% too narrow, by our tests, and can be under half the real one."]}, "run_times": {"this_property": ["r²SCAN+rVV10 finite-difference Γ-point phonons with their ground state (6 atoms, 144 k-points): 41 s on 16 vCPUs (AMD EPYC).", "r²SCAN DFPT permittivity and Born charges with their ground state (6 atoms, 144 k-points, 144-point k-mesh for the density and further k-points of its own for the field's response): 24 s on 16 vCPUs (AMD EPYC).", "r²SCAN+rVV10 single point with Berry-phase polarisation (6 atoms, 600 k-points): 58 s on 4 vCPUs (AMD EPYC).", "r²SCAN+rVV10 single point with Berry-phase polarisation, 6 runs (6 atoms, 600 k-points): 21 to 35 s each on 16 vCPUs (AMD EPYC), summing to 3.0 min.", "Together these used 69 vCPU-minutes."]}}